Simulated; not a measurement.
{"formula": "MnInCr4S8", "space_group": "F-43m", "property": "lattice thermal conductivity", "of": {"temperature_K": 300}, "method": {"name": "the phonons' Boltzmann equation with three-phonon, four-phonon and isotope scattering but none by electrons or spins, and wave-like tunnelling between branches, on forces from r²SCAN", "program": "The DFT code, phono3py 4.13 and FourPhonon 1.3, with our own scripts for the force constants", "known_error": "In our test on six metals, against the lattice's part in published calculations that have the electrons' scattering, three came within 15% and three were about 2 to 4 times too high, and four carbides and nitrides that we checked for their high values were 4 to 9 times too high."}, "notes": ["The crystal is taken as perfectly ordered, and any mixing of its elements on one kind of site, as in a solid solution, would usually lower the conductivity, and greatly if their masses differ widely.", "The conductivity is a mean over directions, for the perfect lattice as it is at 0 K, whether or not that survives to this temperature.", "The force constants were fitted to the forces in 56 randomly displaced supercells, without the long-range forces of Born charges, which need a gap.", "The forces are those of the ferrimagnetic state that was calculated, at 0 K. Heat that the spins carry is left out, and so is their scattering of phonons. That scattering would lower the lattice's part, above all where the spins are disordered.", "In r²SCAN the crystal has no gap, or one of under 0.1 eV. Heat that electrons carry, which is most of a good metal's, is left out, and so is their scattering of phonons. In our test, InAs, InSb and black phosphorus, whose calculated gaps are under 0.1 eV, came within 13% of their measured conductivities. Cu, TiC and θ-TaN came within 15% of the lattice's part in published calculations that have that scattering, but W was 4 times as high. Al was about 2 to 3.5 times as high as published even without it. TiN, HfN, TaC and NbC, which were checked for their high values, were 4 to 9 times as high as published lattice parts.", "The strongest bonds set the cubic forces' share, which says little of a loosely held atom.", "The carriers' medians are weighted by the heat that each mode carries, and that of the free path needn't be the product of the other two. These medians follow whichever modes still carry the heat, so more scattering can raise them.", "Branches are counted from the lowest at each wavevector.", "The phonons' mesh has 729 wavevectors, and a listed mode's share of the heat is that of all its equivalent wavevectors together. The modes nearest Γ also stand for the longer waves that the mesh misses, so their shares, and those of the lowest frequencies, depend on the mesh.", "Tunnelling between branches is in the conductivity, and is left out of the shares of the heat and of the medians.", "An element's sites are numbered in the order in which the structure lists them.", "The heat capacity and the diffusivity too are the vibrations' alone.", "The supercells' electrons are smeared by 0.2 eV, which weakens any anomaly that comes from the Fermi surface.", "Wavevectors q are in the reciprocal axes of the conventional cell.", "The remaining notes are on the crystal's structure and ground state.", "Without a U, r²SCAN can turn an insulating sulfide or selenide with moments into a metal, as r²SCAN did GaV₄S₈ in our tests, though most such metals had no gap in HSE06 either.", "r²SCAN can give a metal moments that are too large, or that the real one lacks, and can choose the wrong order."], "caution": "Some of these results are doubtful; see the notes after them.", "structure": {"cell": {"a": 10.21}, "sites": [["Mn", "4a", 0, 0, 0], ["In", "4c", 0.25, 0.25, 0.25], ["Cr", "16e", 0.6283, 0.6283, 0.6283], ["S", "16e", 0.3897, 0.3897, 0.3897], ["S", "16e", 0.8645, 0.8645, 0.8645]], "relaxed_in": "r²SCAN", "starting_structure": "a guess, made by putting other elements into another crystal's structure, and relaxing or resizing it with learned potentials"}, "values": {"conductivity_W_per_m_K": 9.7, "isotopically_pure_conductivity_W_per_m_K": 9.8, "conductivity_in_100_nm_grains_W_per_m_K": 4.7, "frequency_below_which_heat_is_carried_in_100_nm_grains_cm-1": {"50%": 68, "90%": 183}, "percent_of_heat_by_the_lowest_three_branches_in_100_nm_grains": 67, "lattice_thermal_diffusivity_mm2_per_s": 5.0, "isochoric_heat_capacity_MJ_per_m3_K": 1.95, "heat_carriers": {"median_free_path_nm": 130, "median_speed_km_per_s": 2.9, "median_lifetime_ps": 37, "percent_of_heat_capacity_that_carries_half_the_heat": 0.66}, "frequency_below_which_heat_is_carried_cm-1": {"50%": 52, "90%": 145}, "percent_of_heat_by_frequency_cm-1": {"0 to 20": 7, "20 to 40": 35, "40 to 60": 18, "60 to 80": 20, "80 to 100": 5, "100 to 120": 2, "120 to 140": 3, "140 to 160": 4, "160 to 180": 1, "180 to 200": 2, "over 200": 3}, "percent_of_heat_by_branch": {"1": 22, "2": 33, "3": 28, "4": 1, "5": 1, "6": 1, "7 to 42": 14}, "modes_that_carry_the_most_heat": [{"branch": 3, "at": "q = (1/9, 1/9, 1/9)", "equivalent_wavevectors": 8, "frequency_cm-1": 37, "speed_km_per_s": 5.9, "lifetime_ps": 96, "percent_of_heat": 10.7}, {"branch": 3, "at": "q = (1/3, 1/9, 1/9)", "equivalent_wavevectors": 24, "frequency_cm-1": 66, "speed_km_per_s": 5.2, "lifetime_ps": 26, "percent_of_heat": 4.7}, {"branch": 3, "at": "q = (2/9, 2/9, 0)", "equivalent_wavevectors": 12, "frequency_cm-1": 58, "speed_km_per_s": 5.3, "lifetime_ps": 37, "percent_of_heat": 3.9}, {"branch": 2, "at": "q = (1/3, 1/9, 1/9)", "equivalent_wavevectors": 24, "frequency_cm-1": 37, "speed_km_per_s": 2.9, "lifetime_ps": 64, "percent_of_heat": 3.8}, {"branch": 2, "at": "q = (2/9, 2/9, 0)", "equivalent_wavevectors": 12, "frequency_cm-1": 34, "speed_km_per_s": 3.2, "lifetime_ps": 94, "percent_of_heat": 3.8}, {"branch": 1, "at": "q = (2/9, 0, 0)", "equivalent_wavevectors": 6, "frequency_cm-1": 24, "speed_km_per_s": 3.2, "lifetime_ps": 150, "percent_of_heat": 3.5}, {"branch": 2, "at": "q = (2/9, 0, 0)", "equivalent_wavevectors": 6, "frequency_cm-1": 24, "speed_km_per_s": 3.2, "lifetime_ps": 150, "percent_of_heat": 3.5}, {"branch": 1, "at": "q = (1/9, 1/9, 1/9)", "equivalent_wavevectors": 8, "frequency_cm-1": 17, "speed_km_per_s": 2.7, "lifetime_ps": 140, "percent_of_heat": 3.5}], "heat_capacity_weighted_anharmonic_linewidth_percent_of_frequency": 0.79, "cubic_forces_at_classical_thermal_displacements_percent_of_harmonic": 18, "four_phonon_percent_of_heat_carrying_phonons_scattering": 4, "tunnelling_percent_of_conductivity": 2}, "ground_state": {"method": "r²SCAN", "program": "dft", "energy_above_hull_meV_per_atom": 11, "magnetic_order": "ferrimagnetic"}, "notes_on_the_results": {"notes": ["Its phonons live so long that scattering by electrons, which is left out, may well dominate. So the conductivity may be several times too high, and fall too fast with temperature.", "The conductivity would be 4% higher without four-phonon scattering, and 1% lower in the relaxation-time approximation.", "Our own correction for the longest sound waves, which phono3py's mesh samples poorly, gives 14% of the conductivity.", "The grains' walls are taken to scatter every phonon. The conductivity in grains includes 0.20 W/(m K) of tunnelling, which was calculated again with the walls' scattering added to the modes' widths.", "By the fitted force constants, the lowest optical mode at Γ is 100 cm⁻¹, with 62% of its kinetic energy on In, 22% on S (12% on S2) and 14% on Cr; and the lowest mode of the waves that double the cell, at L, is 63 cm⁻¹, moving the atoms mostly across the wavevector, with 38% of its kinetic energy on S (21% on S1 and 17% on S2), 31% on Cr and 27% on In. A mode can be low because its atoms are heavy, so these shares needn't show which atom is held most loosely.", "A separate calculation of its harmonic spectrum, by frozen waves, found no imaginary mode at its own wavevectors.", "The remaining notes are on the crystal's structure and ground state.", "The ground state's Fermi level lies about 0.8 eV above a gap of about 0.7 eV, with 1 electron between them for every 14 atoms."]}, "run_times": {"this_property": ["Drawing of randomly displaced supercells: 1 s on 4 vCPUs (AMD EPYC).", "r²SCAN single point, 60 runs (spin-polarised): from 30 s (42 atoms, 24 k-points) to 3.8 min (70 atoms, 50 k-points) on 16 vCPUs, summing to 68 min.", "phono3py and FourPhonon, phonon Boltzmann transport with three-phonon scattering and randomly sampled four-phonon processes, after a fit of force constants to given forces (14 atoms, 729 three-phonon q-points): 89 s on 16 vCPUs (AMD EPYC).", "Together these used 18 vCPU-hours."]}}